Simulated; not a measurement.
{"formula": "BaRuO3", "space_group": "R-3m", "property": "a calculation that gave no result", "of": "the optical frequencies, with the atoms that move in each", "method": {"name": "lattice dynamics at Γ, starting from the crystal as relaxed in rev-vdW-DF2", "program": "VASP 6.6.1", "in_general": "The harmonic frequencies at the zone centre of the primitive cell are calculated in the ground state's own method and magnetic order, for a metal or an insulator. They leave out the longitudinal shift, anharmonicity and the rest of the zone, so they can't show that a crystal is stable. Against 15 or more crystals' measurements, r²SCAN's and HSE06's highest frequency was typically 2 or 3% off, more if soft. Our DFT code gives the force constants, or VASP the forces on displaced atoms, from which our own scripts take them. The scripts impose the crystal's symmetry and the acoustic sum rule, and find the modes."}, "notes": ["Its times may leave out other runs that it had begun."], "structure": {"cell": {"a": 5.736, "c": 21.643}, "sites": [["Ba", "3a", 0, 0, 0], ["Ba", "6c", 0, 0, 0.2186], ["Ru", "3b", 0, 0, 0.5], ["Ru", "6c", 0, 0, 0.383], ["O", "9e", 0.5, 0, 0], ["O", "18h", 0.157, 0.843, 0.5587]], "relaxed_in": "rev-vdW-DF2", "starting_structure": "a calculated one from the Materials Project"}, "notes_on_the_results": {"notes": ["The electrons settled in another magnetic state."]}, "run_times": {"this_calculation": ["VASP, rev-vdW-DF2 forces in one displaced cell for Γ phonons, 5 runs (15 atoms, 500 k-points, spin-polarised): 28 to 60 min each on 16 vCPUs, summing to 3.3 h."]}}